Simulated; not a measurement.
{"formula": "CaGeO3", "space_group": "Pnma", "property": "relaxed structure and ground state", "method": {"name": "BEEF-vdW", "program": "VASP 6.6.1", "in_general": "The crystal is relaxed with density functional theory in VASP, a plane-wave PAW code, using BEEF-vdW, a nonlocal van der Waals functional that was trained on molecules, solids and surfaces, with spin. DFT starts from a learned potential's guess (PET-MAD or PET-OMat) where that lies near the starting structure, and from the starting structure too where the guess goes far. A few collinear magnetic orders are tried wherever a moment survives, and the relaxation keeps the starting symmetry unless such an order lowers it. All this is at 0 K, for perfectly ordered crystals, without zero-point energy, spin–orbit coupling or a Hubbard U. VASP gives the energies, forces and stresses, and our own optimiser moves the atoms and the cell, with the stress corrected for the finite cutoff."}, "values": {"volume_Å3_per_atom": 10.88, "density_g_per_cm3": 4.91, "formation_energy_eV_per_atom": -2.224, "band_gap_eV": 1.99, "least_direct_gap_eV": 2.08, "magnetic_order": "none"}, "structure": {"cell": {"a": 5.383, "b": 7.567, "c": 5.342}, "sites": [["Ca", "4c", 0.0394, 0.25, 0.4919], ["Ge", "4a", 0, 0, 0], ["O", "4c", 0.4832, 0.25, 0.5748], ["O", "8d", 0.2119, 0.539, 0.71]], "relaxed_in": "BEEF-vdW", "starting_structure": "a calculated one from the Materials Project", "before_relaxation": {"space_group": "Pnma", "cell": {"a": 5.374, "b": 7.553, "c": 5.332}, "sites": [["Ca", "4c", 0.0399, 0.25, 0.4917], ["Ge", "4a", 0, 0, 0], ["O", "4c", 0.484, 0.25, 0.5737], ["O", "8d", 0.2121, 0.5384, 0.7104]]}}, "notes_on_the_results": {"notes": ["Relaxed CaGeO₃: space group Pnma, 20 atoms in the primitive cell, 10.88 Å³ per atom, 4.91 g/cm³", "Neighbours: Ca has 10 O (8 at 2.33 to 2.65 and 2 at 3.03 to 3.04 Å) [2 more O at 3.23 Å]. Ge has 6 O (4 at 1.94 and 2 at 1.95 Å) [GeO₆ octahedron]. O1 has 2 Ge at 1.94 Å (156° apart) and 4 Ca (2 at 2.33 to 2.43 and 2 at 3.03 to 3.04 Å). O2 has 2 Ge at 1.94 and 1.95 Å (155° apart) and 3 Ca (1 at 2.35, 1 at 2.57 and 1 at 2.65 Å). The shortest Ca–Ge distance is 3.12 Å, Ca–Ca 3.73 Å and Ge–Ge 3.78 Å.", "Formation energy: −2.224 eV per atom, from fcc Ca (space group Fm-3m), Ge (space group Fd-3m) and O₂ molecules.", "Magnetism: no moments survive from a start with parallel spins.", "Band gap (BEEF-vdW): 1.99 eV, indirect, from the zone-boundary point k = (0.5, 0, 0.5) to Γ. The least direct gap is 2.08 eV, at Γ. Here k is in the reciprocal axes of the conventional cell."]}, "run_times": {"this_calculation": ["VASP, BEEF-vdW single point, 2 runs (20 atoms): 68 s (24 k-points, spin-polarised, light settings) and 2.2 min (96 k-points) on 32 vCPUs (AMD EPYC).", "The learned potential PET-OMat, finite-difference Hessian to precondition DFT's relaxation (20 atoms): 10 s on 4 vCPUs (AMD EPYC).", "VASP, BEEF-vdW relaxation (20 atoms, 24 k-points, 4 steps): 3.6 min on 32 vCPUs (AMD EPYC).", "VASP, BEEF-vdW single point with band energies (20 atoms, 36 k-points, bands at 87 k-points): 4.1 min on 32 vCPUs (AMD EPYC).", "Together these used 5.9 vCPU-hours."]}}